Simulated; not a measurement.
{"formula": "Rb5Cd2Tl11", "space_group": "Amm2", "property": "plasma frequency and Fermi velocity", "method": {"name": "r²SCAN", "program": "The DFT code and BoltzTraP2 26.3.1", "known_error": "In our tests on 28 metals, its plasma frequencies missed the measured ones by 13% in the median and were mostly too high, most of all in the magnets Fe and FeSn, at 1.7 and 2.6 times the measured."}, "notes": ["BoltzTraP2 interpolated the bands from 15884 irreducible k-points. The sums over the Fermi surface are at 300 K, without spin–orbit coupling. The plasma frequency is Drude's, unscreened. All electrons are taken to have one mean free path λ, which isn't calculated. Correlations that make electrons heavier are left out."], "caution": "Some of these results are doubtful; see the notes after them.", "structure": {"cell": {"a": 5.694, "b": 17.78, "c": 13.07}, "sites": [["Rb", "2a", 0, 0, 0], ["Rb", "4d", 0, 0.1918, 0.2167], ["Rb", "4e", 0.5, 0.1904, 0.9267], ["Cd", "4c", 0.2504, 0, 0.5694], ["Tl", "2a", 0, 0, 0.3447], ["Tl", "2b", 0.5, 0, 0.194], ["Tl", "2b", 0.5, 0, 0.7983], ["Tl", "4d", 0, 0.0984, 0.747], ["Tl", "4d", 0, 0.1603, 0.4993], ["Tl", "4e", 0.5, 0.1026, 0.3882], ["Tl", "4e", 0.5, 0.1582, 0.6381]], "relaxed_in": "r²SCAN", "starting_structure": "a calculated one from the Materials Project"}, "values": {"plasma_frequency_eV": 2.3, "rms_fermi_velocity_1e5_m_per_s": 5.59, "resistivity_times_mean_free_path_1e-16_ohm_m2": 62.5, "lowest_plasma_frequency_eV": 0.54, "highest_plasma_frequency_eV": 3.87, "resistivity_times_mean_free_path_along_best_axis_1e-16_ohm_m2": 23.6, "resistivity_times_mean_free_path_along_worst_axis_1e-16_ohm_m2": 541}, "ground_state": {"method": "r²SCAN", "program": "dft", "energy_above_hull_meV_per_atom": 0, "magnetic_order": "none"}, "notes_on_the_results": {"notes": ["The plasma frequency is 3.87 eV along a, 0.76 along b and 0.54 along c, with a root mean square of 2.30. On their own k-mesh, these sums have 0.24 states per eV and atom at the Fermi level.", "The resistivity times λ is 23.6 × 10⁻¹⁶ Ω m² along a, 267 along b and 541 along c, with a harmonic mean of 62.5.", "Its free electrons move almost only along one direction. Such a metal often opens a gap by a Peierls distortion, which needs a larger cell or less symmetry than the relaxation allows."]}, "run_times": {"this_property": ["r²SCAN single point with band energies, 25 runs (18 atoms, 72 k-points): from 24 s (bands at 27 k-points) to 8.8 min (bands at 2,269 k-points) on 16 vCPUs (AMD EPYC), summing to 1.9 h.", "BoltzTraP2, band interpolation and Boltzmann transport, 6 runs (18 atoms): from 3 s (6 bands, 27 irreducible k-points) to 68 s (7 bands, 2,763 irreducible k-points) on 4 vCPUs (AMD EPYC), summing to 96 s.", "BoltzTraP2, band interpolation and Boltzmann transport, 2 runs (18 atoms, 7 bands): 3.4 min (7,482 irreducible k-points) and 16 min (15,884 irreducible k-points) on 32 vCPUs.", "Together these used 41 vCPU-hours."]}}